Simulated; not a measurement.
{"formula": "ZrTaPt4", "space_group": "C2/m", "property": "orbital make-up of the electronic states", "method": {"name": "r²SCAN, with Löwdin's projections of the states", "program": "our DFT code", "known_error": "In our tests on 61 crystals, our DFT code and VASP agreed within 0.05 eV on a centre and 1 point on a share nine times in ten, but another choice of orbitals often changes a share by 10 to 60% of itself, and typically moves a centre by 0.1 eV, or by 0.3 for an early metal's d and 0.7 for a metal's p."}, "notes": ["Our DFT code projects the states on free atoms' orbitals, made orthogonal by Löwdin's method, and our own script averages over energy, so counts and shares are approximate.", "A shell's centre is the mean energy of the middle 80% of its filled states, over all its element's atoms, and its marks are the means around their 10% and 90% points. Its count includes its share of the bonds, so a formally empty shell has one too.", "Energies are from the Fermi level, and states are counted down to −12 eV, or −17 for Zr 4d and Ta 5d. A shell may have gaps between its marks, so its centre is a mean and needn't be a level. Weight in a distant band can pull a mark far out, and the centre too.", "Densities of states are of both spins, and are converged to about 5%, except beside narrow peaks and in dips. Those at the Fermi level are averaged over about 0.1 eV, so beside a steep edge they take in its tail.", "The rest of the states lies in shells that aren't named, such as most elements' outer s, or in no orbital, as between the atoms. Most metals' empty p shells aren't projected on, so their neighbours' counts and shares take in part of that weight.", "These states are calculated without spin–orbit coupling, which would split Pt 5d and Ta 5d."], "structure": {"cell": {"a": 9.223, "b": 3.432, "c": 6.866, "beta": 111.84}, "sites": [["Zr", "2a", 0, 0, 0], ["Ta", "2c", 0, 0, 0.5], ["Pt", "4i", 0.3375, 0, 0.1814], ["Pt", "4i", 0.3415, 0, 0.6601]], "relaxed_in": "r²SCAN", "starting_structure": "a calculated one from the Alexandria database"}, "values": {"filled_shells": {"Zr 4d": {"electrons_per_atom": 2.9, "centre_eV": -2.94, "lower_mark_eV": -5.7, "upper_mark_eV": -0.6}, "Ta 5d": {"electrons_per_atom": 3.8, "centre_eV": -3.36, "lower_mark_eV": -5.9, "upper_mark_eV": -0.7}, "Pt 5d": {"electrons_per_atom": 8.9, "centre_eV": -3.34, "lower_mark_eV": -5.4, "upper_mark_eV": -1.2}}, "states_at_the_fermi_level_per_eV_per_atom": 0.28, "mean_states_per_eV_per_atom_in_ranges_from_the_fermi_level": {"−1.5 to 0 eV": 0.97, "−0.3 to 0 eV": 0.31, "0 to 0.3 eV": 0.29, "0 to 1.5 eV": 0.34}, "shares_at_the_fermi_level_percent": {"Pt 5d": 25, "Ta 5d": 24, "Zr 4d": 19, "the rest": 32}, "states_at_the_fermi_level_per_eV_per_atom_of_its_element": {"Zr 4d": 0.31, "Ta 5d": 0.39, "Pt 5d": 0.1}}, "ground_state": {"method": "r²SCAN", "program": "our DFT code", "energy_above_hull_meV_per_atom": 22, "magnetic_order": "none"}, "notes_on_the_results": {"notes": ["Within 1.5 eV of the Fermi level the density of states, per eV and atom and averaged over about 0.1 eV, is highest (1.71) at −0.90 eV. Within 1.5 eV of the Fermi level it is lowest (0.28) at the Fermi level."]}, "run_times": {"this_property": ["Our DFT code, r²SCAN single point with density of states (6 atoms, 726 k-points, 4,851-point k-mesh for the density of states): 36 s on 16 vCPUs (AMD EPYC)."]}}